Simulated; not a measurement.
{"formula": "Zr5SnSb2", "space_group": "I4/mcm", "property": "optical response and colour of a metal", "method": {"name": "r²SCAN", "program": "dft", "known_error": "In our tests on 21 metals, its reflectance near 633 nm missed the measured one by 4 percentage points in the median, but by 19 to 28 in copper, TiN and AuAl₂, and in an earlier test by 38 in VN."}, "notes": ["The spectrum is that of independent particles, without local fields or spin–orbit coupling. The free electrons' damping isn't calculated, but taken as 0.1 eV. The transitions between bands are smeared by 0.1 eV, and their lifetimes, which would smooth peaks and dips, are left out.", "A reflectance is a flat surface's at normal incidence, and the colour is that of its mirror reflection in daylight. They and ε are means over polarisations. The film is free-standing and has that mean ε, and the sunlight is AM1.5G. The sphere is far smaller than the wavelength, and a value for a range is a mean over photon energy. The dip is the lowest clear local minimum from 390 to 750 nm, and its place is only rough.", "The lowest plasmon is taken as the first energy at which ε₁ rises through zero with an ε₂ under 2, or under 5 if that zero is sharp. The strongest peak of energy loss can lie far higher. Over 8 eV ε₁ often grazes zero, so the plasmon can be many eV wide, and another zero could have counted. Its energy hasn't been tested against measurement."], "values": {"unscreened_plasma_energy_of_free_electrons_eV": 2.52, "least_unscreened_plasma_energy_over_polarisations_eV": 1.95, "polarisation_of_plasmon_and_onset": "along c", "lowest_plasmon_eV": 16.89, "interband_onset_eV": null, "reflectance_percent": {"450 nm": 40, "550 nm": 44, "633 nm": 49, "650 nm": 50}, "permittivity_at_633_nm": {"ε1": 0.46, "ε2": 15}, "dip_in_reflectance": {"wavelength_nm": 440, "reflectance_percent": 40}, "interband_ε2": {"0.5 eV": 54, "0.75 eV": 38, "1 eV": 36, "1.25 eV": 25, "1.5 eV": 20, "2 eV": 14, "3 eV": 12, "5 eV": 10}, "colour_CIELAB": {"L*": 73, "a*": 1, "b*": 4, "C*": 4}, "sunlight_absorbed_by_an_opaque_piece_percent": 48, "daylight_through_a_10_nm_film_percent": 31, "width_of_hyperbolic_range_eV": 0.0, "absorption_of_a_small_sphere_in_water_um2_per_um3": {"400 to 700 nm": 15, "700 to 1350 nm": 6.0}, "mean_interband_ε2_from_800_to_2500_nm": 33}, "structure": {"cell": {"a": 11.213, "c": 5.675}, "sites": [["Zr", "4b", 0, 0.5, 0.25], ["Zr", "16k", 0.0771, 0.2216, 0], ["Sn", "4a", 0, 0, 0.25], ["Sb", "8h", 0.1634, 0.6634, 0]], "relaxed_in": "r²SCAN", "starting_structure": "a guess, made by putting other elements into another crystal's structure, and relaxing or resizing it with learned potentials"}, "ground_state": {"method": "r²SCAN", "program": "dft", "energy_above_hull_meV_per_atom": 17, "magnetic_order": "none"}, "notes_on_the_results": {"notes": ["The free electrons' plasma energy is 2.52 eV (1.9 across c and 3.4 along c). The plasmon is given for light polarised along c, where the crystal conducts best. That polarisation's ε₁ first rises through zero at 1.64 eV, but with an ε₂ of 17 that is too damped to count as a plasmon. The lowest zero that is sharp, or has little loss, is the plasmon at 16.89 eV.", "For light polarised along c, the ε₂ of the transitions between bands is already over 1 at 0.3 eV, the lowest energy that is looked at, so no onset is given. A clear window, in which it stays under 1 just above the plasmon, is looked for only where the plasmon lies under 5 eV.", "At 633 nm, by axis, ε is 0.82 + 16i across c and −0.27 + 15i along c.", "The absorption of a small sphere of it in water has no strong, clear peak between 0.5 and 5 eV, but rises to 47 μm² per μm³ by 5 eV. The sphere's plasmon needs ε₁ near −3.5 and a small ε₂.", "From 4.28 eV to 5.51 eV, ε₁ is negative for one polarisation and positive for another, and that is the widest of several such stretches. But to count as hyperbolic it has to be larger in size than ε₂ in both, and no such range is 0.05 eV wide. Within that stretch it comes nearest at 4.52 eV, where ε is 1.9 + 11i across c and −2.9 + 11i along c."]}, "run_times": {"this_property": ["r²SCAN single point with independent-particle optics (16 atoms, 160 k-points, 80-point k-mesh for the optics, 257 bands, k·p interpolation between the k-points): 3.3 min on 4 vCPUs (Intel Xeon)."]}}